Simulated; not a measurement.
{"material": "amorphous SiO₂/largely crystalline HfO₂ with an oxide layer of 50% Cs and 50% Hg", "family": "dipole layers between amorphous silica and largely crystalline hafnia", "design": {"dopant": "Hg", "codopant": "Cs", "share": 50}, "added_cations_1e14_per_cm2": {"Cs": 3.63, "Hg": 3.63}, "method": "Learned potentials made this structure. NEP89 quenched the two films, and PET-MAD relaxed them, and then, with every mass set to 25 u, melted the middle of the stack at 5000 K, held it at 3200 K for 4.5 ps, cooled it to 1400 K in 9 ps and then to 100 K, and relaxed it. r²SCAN at 500 eV (PAW, Γ point, dipole correction) then relaxed it for up to 12 steps, towards 0.12 eV/Å. Atoms tagged 0 stayed where the potentials put them, and those tagged 2 moved as one body. The undoped stacks' and crystalline oxides' values were calculated beforehand in the DFT code, with the same PAW files. A threshold shift is the vacuum step of a blank, which is the same stack with a layer of HfO₂, less this stack's.", "check_against_measurements": "This method missed its check: for six elements, differences between mean shifts were 0.32 V off, where 0.25 was allowed and predicting no change gives 0.44. That supports a large change's direction, and not its size. The other quantities are unchecked. No measured shift was compared for Cs. No measured shift was compared for Hg.", "limits": "There is no silicon channel, gate metal or fixed charge, and the layer was put at the interface by hand. The potentials have no explicit long-range electrostatics. PET-MAD's energies favour large dipoles more than r²SCAN's do, so it probably exaggerates differences between layers. The slab's free faces can set its gap. The melt's height is fixed by an assumed volume for each oxide, which the added thickness mostly repeats.", "note": "This is one small glass. Its step scatters from glass to glass by 0.6 to 1.2 V, depending on the layer, so only the mean of many is a prediction. A state's shares are as the DFT code divides it among the atoms, and another division would give other shares.", "zero_of_the_shifts": "The blank only adds HfO₂ to HfO₂, which should shift nothing, yet its vacuum step lies 0.26 ± 0.05 V from that of the stack with no layer, for an unknown cause. So the zero of these shifts is unsure by about that much, and those from the blank were mostly more negative than the measured ones.", "threshold_shift_of_all_cells_V": {"mean": -1.656, "standard_error": 0.107, "cells": 99, "mean_from_the_stack_with_no_layer": -1.392}, "r2SCAN": {"vacuum_step_hafnia_less_silica_eV": -1.318, "slab_gap_eV": 1.863, "highest_filled_state_shares": {"O": 0.94, "Si": 0.05, "Hf": 0.0, "Cs": 0.0, "Hg": 0.0}, "lowest_empty_state_shares": {"O": 0.49, "Si": 0.02, "Hf": 0.05, "Cs": 0.04, "Hg": 0.39}, "threshold_shift_V": -0.54, "largest_force_left_eV_per_angstrom": 0.542, "dopants": {"Cs": {"effective_coordination_number": 6.16, "oxygen_bond_angstrom": 3.153, "share_of_its_oxygens_on_Si": 0.58, "share_of_its_oxygens_on_Hf": 0.42}, "Hg": {"effective_coordination_number": 2.55, "oxygen_bond_angstrom": 2.08, "share_of_its_oxygens_on_Si": 0.5, "share_of_its_oxygens_on_Hf": 0.38}}, "Si_O_Si_bridges": 45, "oxygens_on_one_Si": 6, "O_O_bonds": 0}, "structure_from_the_learned_potentials": {"cell_angstrom": [10.5, 10.5, 30.0], "elements": "O O Si O Si O O O O O Si Si O O O O O O O Si O O Si O O O O O Si O O O O Si O Si O Si O O Si O O O Si O O O Si O Si Si Si Si Si O O O O O O O O O Si Si Si Si O Si O Si Hf O O O Hf Hf O O O O O O Hf Hf O O O O O O O O O O O O O O O Hf Hf O O Hf Hf O O Hf Hf O O O Hf O O Hf Hf Hf O Hf O O O O O Hf O O Hf Hf O Hf O O O O Hf Hf O O Hf Hf Cs Hg O O Cs O Hg Hg O O Cs Hg O Cs", "tags": "00010011011110000011101100110101000001010110010010111111110011111000000011221221212122212111122122222211211112222122112211212112221121111212111211111111111111", "positions_angstrom": [[3.497, 2.172, 6.455], [4.709, 10.22, 8.782], [0.591, 2.062, 8.817], [7.483, 2.599, 9.521], [2.102, 1.363, 6.465], [1.678, 7.81, 5.357], [0.657, 2.219, 10.435], [5.41, 1.019, 10.965], [9.574, 1.588, 8.473], [8.433, 0.512, 10.772], [6.834, 3.999, 9.925], [0.33, 5.745, 11.979], [5.548, 3.901, 10.894], [1.025, 2.388, 5.8], [9.637, 4.157, 6.548], [4.038, 8.484, 6.009], [7.383, 0.137, 8.424], [5.687, 0.768, 6.615], [4.873, 8.108, 10.938], [4.161, 4.579, 11.388], [0.11, 6.026, 10.352], [10.448, 8.305, 9.09], [4.322, 1.014, 9.726], [7.915, 4.803, 10.832], [1.365, 6.654, 7.738], [8.922, 6.267, 8.169], [8.394, 7.361, 10.477], [2.377, 7.919, 9.992], [2.509, 8.99, 6.115], [6.86, 9.243, 12.134], [2.26, 10.498, 5.59], [2.932, 3.593, 11.076], [4.19, 7.248, 8.386], [8.236, 1.189, 9.292], [9.948, 6.637, 5.822], [6.011, 10.142, 7.756], [7.526, 5.428, 6.128], [3.888, 7.309, 9.962], [5.747, 3.474, 6.53], [4.953, 8.038, 13.656], [4.978, 2.168, 7.07], [9.323, 6.054, 12.613], [0.63, 4.156, 12.168], [4.911, 2.234, 8.713], [9.001, 5.64, 6.677], [6.705, 6.666, 12.323], [5.216, 6.1, 6.49], [1.629, 1.094, 8.014], [1.56, 2.947, 11.578], [0.963, 3.523, 8.177], [5.777, 8.051, 12.302], [9.591, 6.959, 9.47], [5.295, 1.226, 12.544], [3.281, 1.806, 13.742], [8.066, 6.217, 11.598], [3.848, 5.786, 10.385], [4.231, 5.17, 12.896], [1.902, 2.029, 12.904], [6.573, 4.87, 8.583], [2.074, 9.091, 7.668], [6.847, 1.131, 12.989], [2.904, 0.97, 10.361], [9.073, 10.289, 13.246], [4.614, 2.627, 13.146], [7.871, 0.021, 12.238], [6.244, 4.941, 6.976], [4.938, 7.596, 7.018], [1.471, 7.997, 8.663], [6.199, 8.6, 7.29], [1.042, 6.544, 6.139], [1.518, 5.007, 5.855], [0.704, 3.779, 6.575], [2.938, 8.166, 20.627], [4.547, 0.084, 21.05], [6.327, 6.59, 22.828], [9.827, 4.067, 22.638], [6.366, 3.15, 20.664], [8.076, 5.475, 23.12], [8.072, 9.354, 24.573], [5.61, 6.665, 18.156], [6.326, 4.066, 22.636], [5.614, 2.12, 16.9], [2.826, 6.589, 22.829], [4.061, 0.386, 13.33], [4.576, 5.476, 23.12], [1.075, 0.227, 23.105], [8.079, 6.915, 24.64], [9.999, 9.667, 19.375], [9.825, 1.346, 22.82], [4.373, 4.641, 16.252], [7.837, 5.345, 21.061], [2.864, 1.523, 18.197], [4.737, 5.313, 21.025], [4.574, 9.355, 24.577], [4.576, 6.914, 24.643], [8.327, 2.786, 20.734], [6.323, 9.318, 22.624], [4.574, 4.101, 24.589], [9.826, 6.592, 22.818], [4.574, 1.659, 24.634], [9.826, 9.321, 22.622], [6.327, 8.065, 24.21], [3.789, 2.788, 16.975], [5.044, 7.998, 20.6], [2.826, 9.316, 22.623], [6.955, 0.984, 17.842], [9.742, 8.065, 20.405], [1.136, 5.023, 21.063], [9.756, 6.263, 19.433], [1.075, 5.475, 23.118], [9.826, 8.063, 24.205], [1.077, 4.101, 24.59], [1.075, 1.658, 24.636], [2.974, 6.505, 19.428], [2.826, 8.064, 24.211], [2.825, 1.342, 22.818], [6.254, 1.417, 19.651], [6.34, 9.701, 20.378], [9.826, 2.808, 24.218], [6.326, 2.808, 24.216], [0.075, 3.008, 19.498], [9.739, 4.49, 20.465], [8.074, 4.101, 24.592], [6.511, 9.666, 18.349], [2.824, 4.065, 22.635], [6.377, 4.361, 19.124], [2.768, 9.573, 19.368], [4.574, 0.226, 23.104], [1.071, 6.914, 24.64], [6.325, 1.342, 22.822], [9.654, 1.184, 20.039], [2.96, 4.536, 20.33], [8.075, 1.659, 24.638], [2.941, 0.985, 20.094], [3.998, 2.783, 20.482], [7.521, 4.758, 15.289], [1.107, 0.808, 20.933], [1.074, 9.354, 24.576], [3.788, 6.078, 17.558], [8.076, 0.229, 23.105], [1.069, 7.832, 21.098], [1.398, 6.7, 12.661], [6.28, 6.468, 20.077], [2.826, 2.808, 24.214], [1.245, 9.803, 16.919], [6.89, 4.464, 17.163], [2.846, 7.159, 16.239], [2.949, 2.063, 15.286], [6.928, 7.997, 15.839], [2.963, 4.258, 18.296], [5.845, 4.8, 14.126], [3.012, 6.894, 14.104], [8.08, 0.112, 21.037], [8.798, 1.413, 18.253], [0.016, 4.47, 16.525], [8.386, 0.722, 15.229], [7.613, 7.984, 20.353], [1.132, 9.726, 11.966]]}, "structure_after_r2SCAN": {"cell_angstrom": [10.5, 10.5, 30.0], "elements": "O O Si O Si O O O O O Si Si O O O O O O O Si O O Si O O O O O Si O O O O Si O Si O Si O O Si O O O Si O O O Si O Si Si Si Si Si O O O O O O O O O Si Si Si Si O Si O Si Hf O O O Hf Hf O O O O O O Hf Hf O O O O O O O O O O O O O O O Hf Hf O O Hf Hf O O Hf Hf O O O Hf O O Hf Hf Hf O Hf O O O O O Hf O O Hf Hf O Hf O O O O Hf Hf O O Hf Hf Cs Hg O O Cs O Hg Hg O O Cs Hg O Cs", "tags": "00010011011110000011101100110101000001010110010010111111110011111000000011221221212122212111122122222211211112222122112211212112221121111212111211111111111111", "positions_angstrom": [[3.497, 2.172, 6.455], [4.709, 10.22, 8.782], [0.591, 2.062, 8.817], [7.479, 2.586, 9.526], [2.102, 1.363, 6.465], [1.678, 7.81, 5.357], [0.595, 2.261, 10.422], [5.464, 0.951, 10.931], [9.574, 1.588, 8.473], [8.431, 0.549, 10.826], [6.807, 3.978, 9.909], [0.27, 5.786, 12.003], [5.496, 3.832, 10.84], [1.025, 2.388, 5.8], [9.637, 4.157, 6.548], [4.038, 8.484, 6.009], [7.383, 0.137, 8.424], [5.687, 0.768, 6.615], [4.894, 8.206, 10.938], [4.154, 4.574, 11.358], [0.09, 6.043, 10.375], [10.448, 8.305, 9.09], [4.336, 1.018, 9.714], [7.868, 4.776, 10.847], [1.365, 6.654, 7.738], [8.922, 6.267, 8.169], [8.37, 7.354, 10.452], [2.385, 7.929, 9.997], [2.509, 8.99, 6.115], [6.996, 9.202, 12.168], [2.26, 10.498, 5.59], [2.844, 3.702, 11.044], [4.19, 7.248, 8.386], [8.236, 1.189, 9.292], [9.948, 6.637, 5.822], [6.011, 10.142, 7.756], [7.526, 5.428, 6.128], [3.917, 7.368, 9.959], [5.747, 3.474, 6.53], [5.045, 8.109, 13.672], [4.978, 2.168, 7.07], [9.252, 6.077, 12.617], [0.585, 4.203, 12.207], [4.911, 2.234, 8.713], [9.001, 5.64, 6.677], [6.666, 6.664, 12.281], [5.216, 6.1, 6.49], [1.629, 1.094, 8.014], [1.49, 3.018, 11.532], [0.963, 3.523, 8.177], [5.821, 8.077, 12.279], [9.585, 6.96, 9.459], [5.178, 1.122, 12.487], [3.108, 1.614, 13.562], [8.023, 6.208, 11.562], [3.918, 5.87, 10.462], [4.321, 5.055, 12.894], [1.756, 1.988, 12.771], [6.573, 4.87, 8.583], [2.074, 9.091, 7.668], [6.705, 1.072, 13.065], [2.941, 1.045, 10.388], [9.035, 10.501, 13.313], [4.44, 2.484, 13.078], [7.785, 0.109, 12.261], [6.244, 4.941, 6.976], [4.938, 7.596, 7.018], [1.471, 7.997, 8.663], [6.199, 8.6, 7.29], [1.042, 6.544, 6.139], [1.518, 5.007, 5.855], [0.704, 3.779, 6.575], [2.892, 7.516, 20.193], [4.49, -0.613, 20.577], [6.27, 5.903, 22.342], [9.77, 3.38, 22.152], [6.316, 2.558, 20.218], [8.02, 4.788, 22.634], [8.016, 8.667, 24.087], [5.665, 6.054, 17.704], [6.27, 3.378, 22.15], [5.443, 1.258, 16.26], [2.77, 5.902, 22.343], [3.911, 0.221, 13.125], [4.519, 4.788, 22.634], [1.018, -0.46, 22.619], [8.023, 6.228, 24.154], [9.904, 9.066, 18.716], [9.769, 0.659, 22.334], [4.523, 3.987, 15.963], [7.734, 4.568, 20.526], [2.882, 0.848, 17.816], [4.757, 4.586, 20.546], [4.517, 8.668, 24.091], [4.52, 6.227, 24.157], [8.278, 2.065, 20.139], [6.267, 8.631, 22.138], [4.518, 3.414, 24.103], [9.77, 5.905, 22.332], [4.517, 0.972, 24.148], [9.77, 8.634, 22.136], [6.27, 7.377, 23.724], [3.743, 2.204, 16.654], [5.005, 7.314, 20.162], [2.77, 8.628, 22.137], [6.613, 0.324, 17.48], [9.681, 7.502, 19.898], [1.047, 4.276, 20.534], [9.659, 5.652, 18.964], [1.018, 4.788, 22.632], [9.77, 7.376, 23.719], [1.02, 3.414, 24.104], [1.019, 0.971, 24.15], [2.999, 5.847, 19.037], [2.77, 7.377, 23.724], [2.769, 0.655, 22.332], [6.172, 0.771, 19.264], [6.288, 8.985, 19.962], [9.77, 2.121, 23.732], [6.269, 2.12, 23.73], [-0.166, 2.331, 18.754], [9.665, 3.807, 19.905], [8.018, 3.414, 24.106], [6.332, 8.987, 17.906], [2.768, 3.378, 22.148], [6.215, 3.622, 18.574], [2.676, 8.93, 18.949], [4.518, -0.461, 22.618], [1.015, 6.227, 24.154], [6.269, 0.655, 22.336], [9.631, 0.502, 19.462], [2.927, 3.894, 19.884], [8.019, 0.972, 24.152], [2.894, 0.327, 19.69], [3.955, 2.127, 20.002], [7.736, 4.056, 14.918], [0.96, 0.233, 20.401], [1.018, 8.666, 24.09], [3.827, 5.443, 17.152], [8.019, -0.458, 22.618], [0.99, 7.198, 20.567], [1.258, 6.774, 12.758], [6.228, 5.801, 19.609], [2.769, 2.121, 23.728], [1.592, 9.125, 16.39], [7.018, 3.78, 16.754], [2.827, 6.504, 15.913], [2.662, 1.692, 15.092], [7.332, 7.327, 15.646], [2.862, 3.647, 17.865], [5.989, 4.399, 13.907], [3.187, 6.989, 13.722], [8.084, -0.587, 20.501], [8.605, 0.678, 17.228], [0.264, 4.288, 15.952], [8.843, 0.505, 15.244], [7.574, 7.3, 19.9], [1.01, 9.784, 11.736]]}, "run_times": ["melt and quench of 2 cells with the learned potential PET-MAD, 64 runs (158 atoms): 2,548 to 8,130 s each on 4 vCPUs (AMD EPYC, Intel Xeon).", "r²SCAN relaxation, 119 runs (158 atoms): 164 to 1,508 s each on 16 vCPUs (AMD EPYC, Intel Xeon).", "HSE06 single point, 3 runs (158 atoms): 474 to 675 s each on 16 vCPUs (AMD EPYC)."]}